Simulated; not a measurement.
{"material": "Cr₃Ge on O-terminated diamond(110)", "family": "contacts to diamond", "design": {"semiconductor": "diamond", "face": "(110)", "contact": "Cr3Ge", "termination": "O"}, "name": "Cr₃Ge on O-terminated diamond(110)", "semiconductor": "diamond", "semiconductor_face": "(110)", "contact": "Cr3Ge", "contact_structure": "A15", "contact_space_group": "Pm-3n", "spin": "none, so any magnetic order is left out", "terminating_element": "O", "segregated_element": null, "method": "Periodic cells of alternating semiconductor and contact, each with two interfaces and its own orientation of the contact, which takes the strain. The learned potential PET-MAD chose each cell's endings and arrangement. Our DFT code then relaxed all but the semiconductor's middle in r²SCAN (PAW, 480 eV). A barrier joins r²SCAN's Fermi level to the bulk's HSE06 band edges through the electrostatic potential in that middle, with spin–orbit coupling in the valence edge. It and the interface energy are means of the cell's two interfaces. The interface energy is against the bulk semiconductor and the strained contact, whose strain energy is the learned potential's, at the chemical potentials given, which are in the middle of any range that is left free, and against the pure element for any added atoms. That with no reservoir has each cell at the potentials that favour it least, of those that the two crystals allow. A relaxation has settled once its forces are under 0.12 eV/Å and the next step promises under 0.03 eV, or once they are under 0.35 eV/Å and two steps have gained under 0.03 eV.", "check_against_measurements": {"summary": "This method failed its comparison with measurements on such contacts. Against published hole barriers of 38 contacts on bare or terminated diamond, it was 0.62 eV off (root mean square), and 0.31 eV too high on average. The difference between two contacts or terminations was 0.66 eV off, which ties with the 0.67 eV of predicting none. Compounds and interface energies are unchecked. That comparison came before terminated faces were made to keep their order, and a rerun of most of those cases was no better. The calculated gap is 5.30 eV, against a measured 5.47 (as quoted by Baumann and Nemanich, Journal of Applied Physics 83, 2072, 1998). So these values are this method's, and aren't known to be a real contact's.", "properties": {}}, "notes": ["with one cell, the barrier is that of the arrangement found, and another search could give a different one", "the interface energy includes the added atoms' binding, against their own gas or crystal, so it can be negative", "every interface is clean and at 0 K; the search lets the outer 3 to 4 Å of each crystal mix, which for a reactive metal can take up most or all of the contact, as that may be only 11 Å thick", "the search is short and can miss the lowest arrangement, and the barriers have no image lowering or band bending", "the k-mesh is shifted to leave out the zone's centre, so states at a band's very edge aren't sampled; a negative barrier means that the Fermi level lies in the band, and its size is rough", "VASP supplied the band edges' small steps from the k-mesh to the true extrema, and the spin–orbit shift", "each face has one terminating atom for each of its outer atoms, and the search favoured arrangements that keep that layer on it under the contact"], "electron_barrier_eV": 3.07, "hole_barrier_eV": 2.22, "hse06_band_gap_eV": 5.3, "interface_energy_J_per_m2": -1.41, "interface_energy_with_no_reservoir_J_per_m2": -1.38, "values_are": "means over the cells", "cells_without_a_result": 0, "barrier_standard_error_eV": 0.52, "barrier_standard_error_is": "from the 0.52 eV by which such a contact's cells usually scatter", "chemical_potentials_against_the_elements_eV": {"C": 0.0, "Cr": -0.07, "Ge": -0.22}, "cells": [{"contact_face": "(110)", "contact_strains_percent": [-4.1, -4.1], "area_angstrom2": 26.9, "formula": "C96Cr25Ge8O12", "electron_barrier_eV": 3.07, "hole_barrier_eV": 2.22, "interface_energy_J_per_m2": -1.41, "rough_electron_barriers_at_the_semiconductors_upper_and_lower_faces_from_the_field_in_its_middle_eV": [2.94, 3.21], "k_mesh": [6, 4, 1], "largest_force_eV_per_angstrom": 0.302, "relaxation_settled": true, "thickest_mixed_layer_angstrom": 0.0, "contact_atoms": 33, "contact_atoms_over_3.6_angstrom_from_the_semiconductors": 26, "structure_from_the_learned_potential": {"lattice_angstrom": [[2.518, 3.561, 0.0], [-5.035, 3.561, 0.0], [1.289, -1.12, 36.475]], "species": ["Cr", "Cr", "Ge", "Ge", "Cr", "Cr", "Cr", "O", "O", "O", "O", "O", "O", "C", "C", "C", "C", "C", "C", "C", "C", "C", "C", "C", "C", "C", "C", "C", "C", "C", "C", "C", "C", "C", "C", "C", "C", "C", "C", "C", "C", "C", "C", "C", "C", "C", "C", "C", "C", "C", "C", "C", "C", "C", "C", "C", "C", "C", "C", "C", "C", "C", "C", "C", "C", "C", "C", "C", "C", "C", "C", "C", "C", "C", "C", "C", "C", "C", "C", "C", "C", "C", "C", "C", "C", "C", "C", "C", "C", "C", "C", "C", "C", "C", "C", "C", "C", "C", "C", "C", "C", "C", "C", "C", "C", "C", "C", "C", "C", "O", "O", "O", "O", "O", "O", "Cr", "Cr", "Cr", "Cr", "Ge", "Ge", "Cr", "Cr", "Cr", "Cr", "Cr", "Cr", "Ge", "Ge", "Cr", "Cr", "Cr", "Cr", "Cr", "Cr", "Ge", "Ge", "Cr", "Cr", "Cr", "Cr"], "cartesian_positions_angstrom": [[-2.465, 6.903, -14.05], [-0.026, 2.401, -14.046], [0.622, 4.61, -13.216], [-3.112, 4.696, -13.206], [-1.155, 5.936, -12.073], [-1.297, 3.386, -12.064], [-0.0, 1.076, -11.642], [-2.542, 6.458, -10.956], [0.004, 2.796, -10.885], [-2.5, 2.938, -10.795], [-1.186, 4.693, -10.661], [-3.749, 4.587, -10.396], [-1.286, 0.97, -10.37], [-2.508, 6.19, -9.465], [-1.26, 5.319, -9.424], [-0.004, 2.611, -9.416], [-2.517, 2.606, -9.411], [-3.772, 5.369, -9.33], [-1.257, 1.776, -9.308], [0.002, 3.578, -8.201], [-5.021, 3.583, -8.198], [-2.525, 3.575, -8.197], [-1.26, 4.431, -8.19], [-3.769, 4.467, -8.13], [1.263, 4.442, -8.12], [-2.513, 6.225, -6.926], [-1.26, 5.337, -6.927], [-2.518, 2.669, -6.922], [0.001, 2.665, -6.92], [-3.773, 5.342, -6.89], [-1.259, 1.774, -6.89], [-1.254, 4.447, -5.667], [-2.516, 3.565, -5.662], [0.001, 3.56, -5.66], [-5.031, 3.563, -5.661], [1.258, 4.449, -5.644], [-3.774, 4.457, -5.646], [-1.256, 5.346, -4.411], [-2.514, 2.674, -4.403], [-0.003, 2.665, -4.407], [-1.262, 1.78, -4.399], [-2.52, 6.229, -4.4], [1.258, 1.78, -4.393], [-2.518, 3.561, -3.147], [-1.259, 4.451, -3.147], [-2.518, 7.121, -3.147], [-3.777, 4.451, -3.147], [0.0, 3.561, -3.147], [-1.259, 0.89, -3.147], [-1.259, 5.341, -1.888], [-2.518, 2.67, -1.888], [-3.777, 5.341, -1.888], [-2.518, 6.231, -1.888], [-1.259, 1.78, -1.888], [0.0, 2.67, -1.888], [-2.518, 3.561, -0.629], [-1.259, 4.451, -0.629], [-2.518, 7.121, -0.629], [-3.777, 4.451, -0.629], [0.0, 3.561, -0.629], [1.259, 4.451, -0.629], [-1.259, 5.341, 0.629], [-2.518, 2.67, 0.629], [-3.777, 5.341, 0.629], [-2.518, 6.231, 0.629], [-1.259, 1.78, 0.629], [0.0, 2.67, 0.629], [-2.518, 3.561, 1.888], [-1.259, 4.451, 1.888], [-2.518, 7.121, 1.888], [-3.777, 4.451, 1.888], [0.0, 3.561, 1.888], [1.259, 4.451, 1.888], [-1.259, 5.341, 3.147], [-2.518, 2.67, 3.147], [-3.777, 5.341, 3.147], [-2.518, 6.231, 3.147], [-1.259, 1.78, 3.147], [0.0, 2.67, 3.147], [-1.26, 4.445, 4.392], [-3.776, 4.443, 4.402], [-2.516, 3.554, 4.404], [-0.006, 0.001, 4.408], [-0.001, 3.559, 4.402], [1.254, 4.449, 4.401], [-1.26, 5.336, 5.642], [-2.525, 6.226, 5.66], [-2.518, 2.668, 5.66], [-1.262, 1.776, 5.665], [-3.781, 5.332, 5.664], [-0.001, 2.665, 5.659], [-1.26, 4.447, 6.883], [-2.52, 3.56, 6.92], [-2.526, 7.116, 6.925], [-1.261, 0.885, 6.919], [-3.783, 4.439, 6.92], [0.001, 3.559, 6.922], [-1.255, 5.333, 8.108], [1.245, 1.77, 8.177], [-1.263, 1.793, 8.177], [-2.519, 2.641, 8.184], [-2.53, 6.187, 8.185], [0.001, 2.642, 8.202], [-1.25, 4.445, 9.292], [-3.793, 4.399, 9.381], [-1.268, 0.902, 9.386], [-2.505, 3.614, 9.392], [-0.027, 0.012, 9.402], [-0.003, 3.607, 9.422], [-1.176, 5.244, 10.346], [-3.887, 4.985, 10.62], [-1.255, 1.528, 10.627], [-2.644, 6.726, 10.821], [0.017, 3.294, 10.831], [-2.442, 3.391, 10.85], [-2.372, 5.122, 11.734], [-3.888, 3.656, 12.059], [1.182, 3.955, 12.09], [-1.183, 2.847, 12.121], [-0.558, 5.236, 13.383], [0.652, 1.846, 13.468], [-2.471, 6.68, 14.205], [-2.436, 3.938, 14.226], [0.044, 3.545, 15.08], [-1.23, 1.746, 15.052], [-1.218, 5.763, 15.802], [-3.716, 4.851, 15.819], [1.944, 3.524, 16.681], [-1.848, 3.534, 16.692], [0.049, 4.863, 17.523], [0.045, 2.194, 17.522], [-2.47, 5.311, 18.331], [-3.732, 3.529, 18.332], [1.303, 3.974, 19.134], [-1.209, 3.086, 19.139], [-0.579, 5.313, 19.979], [0.674, 1.748, 19.98], [-2.466, 6.638, 20.841], [-2.476, 3.981, 20.842], [0.046, 3.531, 21.62], [-1.213, 1.753, 21.648]]}, "structure_relaxed_in_r2scan": {"lattice_angstrom": [[2.518, 3.561, 0.0], [-5.035, 3.561, 0.0], [1.291, -1.116, 36.583]], "species": ["Cr", "Cr", "Ge", "Ge", "Cr", "Cr", "Cr", "O", "O", "O", "O", "O", "O", "C", "C", "C", "C", "C", "C", "C", "C", "C", "C", "C", "C", "C", "C", "C", "C", "C", "C", "C", "C", "C", "C", "C", "C", "C", "C", "C", "C", "C", "C", "C", "C", "C", "C", "C", "C", "C", "C", "C", "C", "C", "C", "C", "C", "C", "C", "C", "C", "C", "C", "C", "C", "C", "C", "C", "C", "C", "C", "C", "C", "C", "C", "C", "C", "C", "C", "C", "C", "C", "C", "C", "C", "C", "C", "C", "C", "C", "C", "C", "C", "C", "C", "C", "C", "C", "C", "C", "C", "C", "C", "C", "C", "C", "C", "C", "C", "O", "O", "O", "O", "O", "O", "Cr", "Cr", "Cr", "Cr", "Ge", "Ge", "Cr", "Cr", "Cr", "Cr", "Cr", "Cr", "Ge", "Ge", "Cr", "Cr", "Cr", "Cr", "Cr", "Cr", "Ge", "Ge", "Cr", "Cr", "Cr", "Cr"], "cartesian_positions_angstrom": [[-2.458, 6.912, -14.072], [-0.026, 2.395, -14.053], [0.614, 4.6, -13.26], [-3.098, 4.709, -13.246], [-1.155, 5.919, -12.096], [-1.288, 3.397, -12.075], [0.0, 1.061, -11.651], [-2.557, 6.436, -10.972], [0.011, 2.774, -10.908], [-2.483, 2.925, -10.784], [-1.194, 4.691, -10.665], [-3.766, 4.537, -10.391], [-1.295, 0.959, -10.377], [-2.517, 6.184, -9.486], [-1.264, 5.31, -9.438], [-0.003, 2.606, -9.43], [-2.513, 2.602, -9.426], [-3.774, 5.343, -9.341], [-1.254, 1.761, -9.32], [-0.005, 3.572, -8.211], [-5.029, 3.577, -8.218], [-2.526, 3.57, -8.208], [-1.267, 4.432, -8.199], [-3.775, 4.451, -8.129], [1.257, 4.439, -8.125], [-2.514, 6.229, -6.938], [-1.267, 5.332, -6.934], [-2.528, 2.66, -6.937], [-0.002, 2.657, -6.93], [-3.771, 5.337, -6.899], [-1.264, 1.771, -6.897], [-1.261, 4.449, -5.666], [-2.517, 3.555, -5.671], [-0.003, 3.56, -5.672], [-5.038, 3.566, -5.669], [1.254, 4.454, -5.648], [-3.774, 4.449, -5.652], [-1.261, 5.344, -4.407], [-2.517, 2.667, -4.406], [0.007, 2.669, -4.407], [-1.254, 1.783, -4.398], [-2.518, 6.233, -4.41], [1.264, 1.778, -4.402], [-2.518, 3.561, -3.147], [-1.259, 4.451, -3.147], [-2.518, 7.121, -3.147], [-3.777, 4.451, -3.147], [0.0, 3.561, -3.147], [-1.259, 0.89, -3.147], [-1.259, 5.341, -1.888], [-2.518, 2.67, -1.888], [-3.777, 5.341, -1.888], [-2.518, 6.231, -1.888], [-1.259, 1.78, -1.888], [0.0, 2.67, -1.888], [-2.518, 3.561, -0.629], [-1.259, 4.451, -0.629], [-2.518, 7.121, -0.629], [-3.777, 4.451, -0.629], [0.0, 3.561, -0.629], [1.259, 4.451, -0.629], [-1.259, 5.341, 0.629], [-2.518, 2.67, 0.629], [-3.777, 5.341, 0.629], [-2.518, 6.231, 0.629], [-1.259, 1.78, 0.629], [0.0, 2.67, 0.629], [-2.518, 3.561, 1.888], [-1.259, 4.451, 1.888], [-2.518, 7.121, 1.888], [-3.777, 4.451, 1.888], [0.0, 3.561, 1.888], [1.259, 4.451, 1.888], [-1.259, 5.341, 3.147], [-2.518, 2.67, 3.147], [-3.777, 5.341, 3.147], [-2.518, 6.231, 3.147], [-1.259, 1.78, 3.147], [0.0, 2.67, 3.147], [-1.26, 4.447, 4.394], [-3.775, 4.448, 4.405], [-2.516, 3.557, 4.406], [-0.0, -0.001, 4.407], [-0.002, 3.556, 4.411], [1.257, 4.445, 4.4], [-1.258, 5.333, 5.642], [-2.517, 6.226, 5.664], [-2.519, 2.665, 5.663], [-1.264, 1.771, 5.66], [-3.778, 5.337, 5.663], [-0.004, 2.66, 5.672], [-1.259, 4.452, 6.888], [-2.518, 3.566, 6.92], [-2.528, 7.116, 6.929], [-1.26, 0.891, 6.923], [-3.786, 4.443, 6.92], [0.001, 3.563, 6.93], [-1.253, 5.349, 8.106], [1.249, 1.78, 8.176], [-1.258, 1.803, 8.168], [-2.514, 2.663, 8.192], [-2.527, 6.203, 8.195], [0.004, 2.659, 8.217], [-1.252, 4.48, 9.308], [-3.795, 4.422, 9.395], [-1.269, 0.917, 9.384], [-2.503, 3.628, 9.399], [-0.028, 0.025, 9.396], [-0.008, 3.622, 9.442], [-1.184, 5.285, 10.347], [-3.899, 5.007, 10.622], [-1.242, 1.567, 10.573], [-2.655, 6.748, 10.793], [0.01, 3.336, 10.826], [-2.436, 3.418, 10.845], [-2.396, 5.143, 11.748], [-3.898, 3.638, 12.05], [1.238, 4.004, 12.084], [-1.216, 2.902, 12.125], [-0.549, 5.242, 13.394], [0.641, 1.864, 13.462], [-2.461, 6.682, 14.239], [-2.448, 3.96, 14.242], [0.048, 3.553, 15.127], [-1.233, 1.757, 15.068], [-1.219, 5.773, 15.852], [-3.714, 4.866, 15.861], [1.946, 3.542, 16.723], [-1.848, 3.54, 16.728], [0.048, 4.87, 17.584], [0.046, 2.208, 17.574], [-2.473, 5.319, 18.389], [-3.727, 3.536, 18.383], [1.301, 3.98, 19.192], [-1.209, 3.096, 19.195], [-0.582, 5.323, 20.051], [0.675, 1.75, 20.05], [-2.471, 6.646, 20.9], [-2.472, 3.988, 20.903], [0.046, 3.534, 21.687], [-1.209, 1.764, 21.701]]}}], "run_times": ["structure search with the learned potential PET-MAD (141 atoms): 1,413 s on 16 vCPUs (AMD EPYC).", "r²SCAN relaxation in our DFT code (141 atoms): 158 s on 16 vCPUs (Intel Xeon).", "r²SCAN single point in our DFT code (141 atoms): 856 s on 16 vCPUs (Intel Xeon)."]}